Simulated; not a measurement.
{"formula": "Sc4NiPd2Zn", "space_group": "R-3m", "property": "Bader charges", "method": {"name": "r²SCAN, with Bader's analysis of the density", "program": "our DFT code", "known_error": "In our tests on over 100 crystals, our DFT code's and VASP's mean charges of an element differed by 0.01 e in the median, and by about 0.3 e at most, in perchlorates, where our DFT code's match a calculation with all the electrons."}, "notes": ["A Bader charge is not an oxidation state: in a salt it's usually smaller, and in an alloy it also counts how the atoms share the space.", "Our own script averages the atoms' charges, and gives any maximum of the density on a bond between two like atoms of a non-metal or metalloid to those atoms.", "Electrons between the atoms, as in an electride, count as an atom's unless the density has a maximum there."], "structure": {"cell": {"a": 4.627, "c": 22.635}, "sites": [["Sc", "6c", 0, 0, 0.1207], ["Sc", "6c", 0, 0, 0.3713], ["Ni", "3a", 0, 0, 0], ["Pd", "6c", 0, 0, 0.2477], ["Zn", "3b", 0, 0, 0.5]], "relaxed_in": "r²SCAN", "starting_structure": "a calculated one from the Alexandria database"}, "values": {"mean_charges_e": {"Sc": 1.54, "Ni": -1.47, "Pd": -1.84, "Zn": -1.01}, "mean_basin_volumes_Å3": {"Sc": 11.2, "Ni": 21.6, "Pd": 26.2, "Zn": 21.2}}, "ground_state": {"method": "r²SCAN", "program": "our DFT code", "energy_above_hull_meV_per_atom": 20, "magnetic_order": "none"}, "run_times": {"this_property": ["Our DFT code, r²SCAN single point with Bader charges (8 atoms, 784 k-points): 27 s on 4 vCPUs (AMD EPYC)."]}}